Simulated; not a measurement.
{"formula": "Ti3C2O", "space_group": "C2/m", "property": "relaxed structure and formation energy", "method": {"name": "r²SCAN", "program": "dft", "known_error": "On alloys and other crystals with few anions or none in our tests, it missed measured formation enthalpies by 0.05 eV per atom and volumes by 1.5% on average. Its competing phases and elements may have used any of our builds. Put on one zero, their energies agreed within 0.13 meV per atom in nine of ten, but about one magnetic run in fifty ended in another state."}, "notes": ["A learned potential took the relaxation's first steps, and DFT finished it. No distortion of lower symmetry was looked for, except any that an order of spins or orbitals brings, so the crystal may be unstable against one.", "The hull is built from a list of measured and predicted phases of these elements, in the same method. Most of those were relaxed by a learned potential and then loosely by DFT, which in a few left the potential's cell as it was.", "In our tests the cohesive energies of 22 transition metals missed by 0.4 eV per atom on average, and a compound carries its elements' errors in proportion.", "The states at the Fermi level are averaged over about 0.1 eV.", "A label such as Ti1 counts that element's sites, in the structure's order.", "The formation energy is relative to ω-Ti (lower in r²SCAN than its usual form), graphite and O₂ molecules.", "Our list of phases has no other structure of this formula, so none was compared."], "values": {"formation_energy_eV_per_atom": -1.662, "energy_above_hull_meV_per_atom": 0, "cohesive_energy_eV_per_atom": 7.02, "band_gap_eV": 0.0, "states_at_fermi_level_per_eV_per_atom": 0.36, "unenhanced_sommerfeld_coefficient_mJ_per_K2_per_mol_of_atoms": 0.85, "density_g_per_cm3": 5.07, "volume_Å3_per_atom": 10.02, "magnetic_order": "none", "dimensions_of_bonding": 3, "is_polar": false, "nearest_neighbours_Å": {"Ti–C": 2.09, "Ti–O": 2.19}, "neighbours": {"Ti1": "4 C (2 at 2.11, 1 at 2.13 and 1 at 2.19 Å) and 2 O at 2.19 Å [TiC₄O₂ octahedron]", "Ti2": "4 C (2 at 2.09, 1 at 2.15 and 1 at 2.16 Å) and 2 O at 2.22 and 2.23 Å [TiC₄O₂ octahedron, angles 87 to 93°]", "C1": "6 Ti (4 at 2.09 and 2 at 2.19 Å)", "C2": "6 Ti (2 at 2.13 and 4 at 2.15 Å)", "C3": "6 Ti (2 at 2.09, 2 at 2.11 and 2 at 2.16 Å)", "O": "6 Ti (2 at 2.19, 2 at 2.22 and 2 at 2.23 Å)"}, "shortest_distances_of_other_pairs_Å": {"Ti–Ti": 2.93}, "lowest_mixture_of_other_formulas": [{"formula": "Ti8C5O3", "space_group": "R-3m", "share_of_atoms": 0.8, "formation_energy_eV_per_atom": -1.731, "structure_is_by_analogy": true}, {"formula": "Ti6C5O", "space_group": "C2/m", "share_of_atoms": 0.2, "formation_energy_eV_per_atom": -1.343, "structure_is_by_analogy": true}], "energy_above_that_mixture_meV_per_atom": -9}, "structure": {"cell": {"a": 5.276, "b": 9.124, "c": 5.299, "beta": 109.52}, "sites": [["Ti", "4i", 0.2639, 0, 0.7561], ["Ti", "8j", 0.2487, 0.3388, 0.764], ["C", "2a", 0, 0, 0], ["C", "2d", 0, 0.5, 0.5], ["C", "4g", 0, 0.3333, 0], ["O", "4h", 0, 0.166, 0.5]], "relaxed_in": "r²SCAN", "before_relaxation": {"source": "a guess, made by putting other elements into another crystal's structure, and relaxing or resizing it with learned potentials", "space_group": "C2/m", "cell": {"a": 5.261, "b": 9.11, "c": 5.302, "beta": 109.34}, "sites": [["Ti", "4i", 0.2624, 0, 0.7576], ["Ti", "8j", 0.249, 0.3382, 0.7625], ["C", "2a", 0, 0, 0], ["C", "2d", 0, 0.5, 0.5], ["C", "4g", 0, 0.3327, 0], ["O", "4h", 0, 0.1668, 0.5]]}}, "notes_on_the_results": {"notes": ["Through its 4 C and 2 O, each Ti shares edges with 12 Ti, and corners with 6 Ti (Ti–C/O–Ti 177 to 180°).", "The relaxed crystal is itself among the listed phases, one built by analogy with a form of Ti₆C₃O₂N.", "No lower state came from starting with parallel spins."]}, "run_times": {"relaxation_and_ground_state": ["The learned potential PET-MAD, first guess at the structure, which DFT may not use (12 atoms): 12 s on 4 vCPUs (AMD EPYC).", "r²SCAN single point, 2 runs (12 atoms): 8 s (256 k-points, light settings) and 12 s (84 k-points, spin-polarised) on 4 vCPUs (AMD EPYC).", "r²SCAN single point, 3 runs (12 atoms): from 8 s (256 k-points, spin-polarised, light settings) to 13 s (768 k-points) on 16 vCPUs (AMD EPYC), summing to 29 s.", "r²SCAN relaxation, 2 runs (12 atoms, 5 steps): 6 s (288 k-points) and 24 s (768 k-points) on 16 vCPUs.", "r²SCAN single point with band energies (12 atoms, 448 k-points, bands at 583 k-points): 13 s on 16 vCPUs (AMD EPYC).", "Together these used 21 vCPU-minutes."]}}